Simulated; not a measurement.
{"formula": "Sr4Ca8Mg", "space_group": "C2/m", "property": "orbital make-up of the electronic states", "method": {"name": "r²SCAN, with Löwdin's projections of the states", "program": "our DFT code", "known_error": "In our tests on 61 crystals, our DFT code and VASP agreed within 0.05 eV on a centre and 1 point on a share nine times in ten, but another choice of orbitals often changes a share by 10 to 60% of itself, and typically moves a centre by 0.1 eV, or by 0.3 for an early metal's d and 0.7 for a metal's p."}, "notes": ["Our DFT code projects the states on free atoms' orbitals, made orthogonal by Löwdin's method, and our own script averages over energy, so counts and shares are approximate.", "Densities of states are of both spins, and are converged to about 5%, except beside narrow peaks and in dips. Those at the Fermi level are averaged over about 0.1 eV, so beside a steep edge they take in its tail.", "The rest of the states lies in shells that aren't named, such as most elements' outer s, or in no orbital, as between the atoms. Most metals' empty p shells aren't projected on, so their neighbours' counts and shares take in part of that weight.", "The empty d shells of Sr and Ca are projected on for the shares, and not for the counts.", "The d shells of Sr and Ca are wide enough to take in part of the neighbours' states, so their weight at the Fermi level can be too high."], "structure": {"cell": {"a": 13.111, "b": 6.18, "c": 15.113, "beta": 105.71}, "sites": [["Sr", "4i", 0.1605, 0, 0.547], ["Sr", "4i", 0.4126, 0, 0.8654], ["Ca", "4i", 0.0921, 0, 0.7948], ["Ca", "4i", 0.211, 0, 0.2986], ["Ca", "4i", 0.2717, 0, 0.0711], ["Ca", "4i", 0.4815, 0, 0.6252], ["Mg", "2a", 0, 0, 0]], "relaxed_in": "r²SCAN", "starting_structure": "a calculated one from the Alexandria database"}, "values": {"states_at_the_fermi_level_per_eV_per_atom": 1.15, "mean_states_per_eV_per_atom_in_ranges_from_the_fermi_level": {"−1.5 to 0 eV": 0.78, "−0.3 to 0 eV": 1.08, "0 to 0.3 eV": 1.29, "0 to 1.5 eV": 1.43}, "shares_at_the_fermi_level_percent": {"Ca 3d": 40, "Sr 4d": 30, "the rest": 30}, "states_at_the_fermi_level_per_eV_per_atom_of_its_element": {"Sr 4d": 1.11, "Ca 3d": 0.75}}, "ground_state": {"method": "r²SCAN", "program": "our DFT code", "energy_above_hull_meV_per_atom": 42, "magnetic_order": "none"}, "notes_on_the_results": {"notes": ["This analysis names no shell of its elements.", "Within 1.5 eV of the Fermi level the density of states, per eV and atom and averaged over about 0.1 eV, is highest (1.65) at +0.40 eV. Within 1.5 eV of the Fermi level it is lowest (0.54) at the lower end of that range."]}, "run_times": {"this_property": ["Our DFT code, r²SCAN single point with density of states (13 atoms, 7×7×7 k-mesh, 12×12×12 k-mesh for the density of states): 3.1 min on 16 vCPUs (AMD EPYC)."]}}